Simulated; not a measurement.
{"series": "Guests making the same hops into vacancies of amorphous W₆₄B₂₀N₁₆, in which only the guest changes", "guest": "Sn", "host": "amorphous W₆₄B₂₀N₁₆", "what": "One Sn atom on a site of W, hopping into a vacancy of that site's element beside it. A real glass needn't diffuse by vacancies, which can close up, above all when it's warm.", "method": "Plane-wave PAW DFT in our DFT code, in neutral cells at the host's own lattice, with a Gaussian smearing of 0.1 eV and no vibrational terms. r²SCAN relaxed the atoms to about 0.025 eV/Å, and ran climbing-image elastic bands to 0.06, at the one k-point (¼, ¼, ¼) and without the program's default test that a top has only one unstable direction. Its energies are single points with a search for lower electronic states, on a shifted 2×2×2 mesh, with a smooth cutoff centred on 510 eV, and are extrapolated to no smearing. PBEsol and RPBE have the same structures, scaled to the host's volume in that functional, with no relaxation or search of their own, so a very low barrier can come out negative. They start from r²SCAN's state, or for a foreign guest from V to Ni afresh, with a moment on it.", "search": "The learned potential PET-MAD-S 1.6 tried 24 random vacancies, each with up to three of its nearest like atoms. 24 stayed open at both ends of a hop with a barrier, and each took its easiest such hop. r²SCAN ran 12 of them for the host's own atom, and these are among those that it confirmed. So they aren't a fair sample of all its sites, and probably favour that atom over a guest. A guest starts from that atom's band. The potential also relaxed three bowed paths for it, and r²SCAN ran the lowest that went another way, if that was about as low. Other neighbours' hops, and the vacancy's way back round the guest, weren't tried.", "definitions": "The substitution energy is that of exchanging a host atom for the guest, with both elements as reservoirs. It and the binding count from any lower state to which the host relaxed once its atom was put back (host_settled_by_eV). A vacancy's formation energy is against its own element too. The binding is positive where the guest makes the vacancy cheaper to form. The barrier is the path's top over its start. The activation over the host's own atom is the guest's barrier, less that atom's on the same hop and less the binding. An element's reference is its crystal, relaxed in each functional: white (β) Sn; body-centred cubic W. A rate is (kT/h) exp(−barrier/kT), with that prefactor assumed, for a guest that is already at the start. It ignores the hop back, and so is no rate of diffusion. Neighbours lie within 0.45 Å of the sum of the two covalent radii. Charges and volumes are Bader's, and are null where the program warned of unstable basins at or beside the guest, and for Be, whose charges proved erratic. Moments are Hirshfeld's, and in a host that is otherwise no magnet a small one on the cell alone may be an artefact. atoms_near lists those within 3.6 Å of the guest, by their x, y and z from it in Å. band is at the one k-point, and gives each image's distance of the guest from its start in Å, and its energy in eV. Of the other bands, an unfinished one was usually stopped as too high, so its top is no saddle, and one to no well ends under 0.05 eV below its top. band's_warnings are the program's own codes. estimated_change_at_a_relaxed_volume_eV comes from the pressures and the bulk modulus, and isn't included in any value.", "lab_check": "This sort of host hasn't been checked. In metallic glasses, changes between guests in the main method's mean activation over the host's own atom missed those in measured activation energies of diffusion by 105% of their size.", "known_errors": "Sites differ, and one guest's barriers in one host scatter by a median 60% of their mean. A missed path leaves a barrier too high. Twice as many bowed paths from another seed moved 48 barriers by a mean of 0.000 eV (0.0% of their mean size). Going from the one k-point to the mesh moved 1309 barriers of voids and vacancies by a mean of 0.05 eV (5% of their mean size), and a 3×3×3 mesh then moved 16 voids' barriers by a mean of 0.02 eV (1% of their mean size). VASP's r²SCAN, on the same structures, differed from 23 barriers by a mean of 0.005 eV (0.5% of their mean size). The test of a top's order left 13 voids' barriers unchanged, 12 of them in metallic glasses. Three more, in trial cells of nitrides, gave no comparison, as the repeat found a lower start. No larger cell was tried.", "the_host": {"cells": "3 periodic cells with no surface, chosen from four or five for a low energy and no strong Bragg peak, though so small a cell can be partly ordered or demixed. Learned potentials quenched them from the melt (NEP89, under 1 GPa, at about 10 and 200 K/ps; PET-MAD-S 1.6 at about 400 K/ps), with springs to keep hot anions from pairing. The learned PET-MAD-S 1.6 annealed each briefly and kept whichever of 630 or more local disturbances, swaps of unlike atoms among them, lowered it, and r²SCAN relaxed it to about zero stress. Such a glass can still settle further, and a deposited film can be more porous, less pure or crystalline.", "atoms_in_a_cell": {"B": 22, "N": 18, "W": 70}, "in_r²SCAN_without_spin": {"density_g_cm3": 16.06, "one_cell's_rough_bulk_modulus_GPa": 290, "states_at_the_Fermi_level_per_eV_and_atom": 0.43, "mean_Bader_charges_e": {"B": -0.95, "N": -1.54, "W": 0.7}}}, "over_the_hops": {"on_W_sites": {"substitution_energy_eV": {"count": 4, "mean": {"r²SCAN": 2.44, "PBEsol": 2.36, "RPBE": 2.42}, "r²SCAN's_range": [1.45, 3.41], "r²SCAN's_standard_error": 0.41, "methods'_agreement_beyond_0.05_eV": {"on_each_member's_sign": {"agree": 4, "disagree": 0}, "on_each_pair's_order": {"agree": 6, "disagree": 0}}}, "binding_to_the_vacancy_eV": {"count": 2, "mean": {"r²SCAN": 0.89, "PBEsol": 0.92, "RPBE": 0.93}, "r²SCAN's_range": [0.78, 1.01], "r²SCAN's_standard_error": 0.12, "methods'_agreement_beyond_0.05_eV": {"on_each_member's_sign": {"agree": 2, "disagree": 0}, "on_each_pair's_order": {"agree": 1, "disagree": 0}}}, "barrier_eV": {"count": 2, "mean": {"r²SCAN": 0.17, "PBEsol": 0.09, "RPBE": 0.12}, "r²SCAN's_range": [0.08, 0.27], "r²SCAN's_standard_error": 0.1, "methods'_agreement_beyond_0.05_eV": {"on_each_member's_sign": {"agree": 1, "disagree": 0, "too_close_to_tell": 1}, "on_each_pair's_order": {"agree": 1, "disagree": 0}}}, "activation_over_the_host's_own_atom_eV": {"count": 2, "mean": {"r²SCAN": -1.61, "PBEsol": -1.55, "RPBE": -1.52}, "r²SCAN's_range": [-1.7, -1.52], "r²SCAN's_standard_error": 0.09, "methods'_agreement_beyond_0.05_eV": {"on_each_member's_sign": {"agree": 2, "disagree": 0}, "on_each_pair's_order": {"agree": 1, "disagree": 0}}}}}, "hops": [{"hop": 1, "cell": 2, "between_sites_of": "W", "barrier_eV": {"r²SCAN": 0.27, "PBEsol": 0.17, "RPBE": 0.21}, "end_over_start_eV": {"r²SCAN": 0.15, "PBEsol": 0.12, "RPBE": 0.14}, "substitution_energy_eV": {"r²SCAN": 2.29, "PBEsol": 2.18, "RPBE": 2.28}, "binding_to_the_vacancy_eV": {"r²SCAN": 0.78, "PBEsol": 0.81, "RPBE": 0.85}, "activation_over_the_host's_own_atom_eV": {"r²SCAN": -1.52, "PBEsol": -1.35, "RPBE": -1.42}, "barrier_of_the_host's_own_atom_eV": {"r²SCAN": 1.01, "PBEsol": 0.71, "RPBE": 0.78}, "vacancy's_formation_energy_with_no_guest_eV": {"r²SCAN": 1.49, "PBEsol": 1.82, "RPBE": 1.51}, "log10_of_the_hop's_rate_per_s": {"100 °C": {"r²SCAN": 9.3, "PBEsol": 10.6, "RPBE": 10.1, "spread": 1.3}, "400 °C": {"r²SCAN": 11.1, "PBEsol": 11.9, "RPBE": 11.6, "spread": 0.8}}, "in_r²SCAN": {"with_no_vacancy": {"distance_from_the_site_Å": 0.1, "neighbours": {"B": {"count": 2, "shortest_Å": 2.37, "mean_Å": 2.41}, "N": {"count": 1, "shortest_Å": 2.18, "mean_Å": 2.18}, "W": {"count": 9, "shortest_Å": 2.69, "mean_Å": 2.99}}, "charge_e": 0.71, "volume_Å³": 15.0, "moment_μB": 0.0}, "at_the_start": {"neighbours": {"B": {"count": 2, "shortest_Å": 2.34, "mean_Å": 2.39}, "W": {"count": 8, "shortest_Å": 2.74, "mean_Å": 2.97}}, "charge_e": 0.5, "volume_Å³": 17.2, "moment_μB": 0.0, "atoms_near": "B -0.30 2.25 -0.59; B -1.80 0.15 1.63; W 1.24 -0.47 -2.39; N -1.04 -0.81 -2.40; W -0.55 2.21 1.57; N 2.43 -1.16 -0.70; W -1.27 -2.31 1.16; W 0.18 -0.12 2.89; N 0.50 -2.89 0.13; W 1.84 -1.88 1.33; W -0.85 1.36 -2.63; W -2.58 1.85 0.02; W -2.49 -1.71 -1.14; B 2.46 0.04 2.23; B 2.61 1.92 -1.18"}, "at_the_top": {"neighbours": {"B": {"count": 1, "shortest_Å": 2.32, "mean_Å": 2.32}, "W": {"count": 8, "shortest_Å": 2.7, "mean_Å": 3.06}}, "charge_e": 0.59, "volume_Å³": 17.0, "moment_μB": 0.0, "atoms_near": "B -0.93 1.99 -0.75; N 2.03 -1.47 -0.77; B -2.28 -0.13 1.43; W 0.72 -0.73 -2.49; W -1.12 1.98 1.45; W -0.39 -0.40 2.78; W 1.33 -2.20 1.25; B 1.91 -0.27 2.18; B 2.03 1.62 -1.34; N -1.53 -1.07 -2.40; N -0.02 -3.09 -0.03; W -1.75 -2.59 1.04; W -1.43 1.06 -2.78; W 0.96 3.24 -0.03; W 1.25 2.04 2.47; W -3.14 1.59 -0.11; B -0.39 2.94 -2.02"}, "moving_most_across_the_top": "the guest", "at_the_end": {"neighbours": {"B": {"count": 3, "shortest_Å": 2.33, "mean_Å": 2.51}, "W": {"count": 8, "shortest_Å": 2.69, "mean_Å": 2.97}}, "charge_e": 0.59, "volume_Å³": 16.7, "moment_μB": 0.0}, "jump_Å": 1.19, "neighbours_left_behind": 5, "other_atoms_that_moved_over_1_Å": [], "band": [[0.0, 0.0], [0.0, 0.08], [0.1, 0.12], [0.4, 0.17], [0.6, 0.2], [0.9, 0.15], [1.2, 0.11]], "moved_with_spin": false, "rise_in_the_cell's_pressure_from_start_to_top_GPa": -0.33, "estimated_change_at_a_relaxed_volume_eV": {"barrier": 0.0}}}, {"hop": 2, "cell": 2, "between_sites_of": "W", "no_barrier": "From both sites the guest relaxed to within 1 Å of one place, so it makes no hop between them.", "no_binding": "The guest's places with and without the vacancy are 2.2 Å apart, so the difference between two sites would count as binding.", "doubts": ["At the start, the guest lies over 1 Å from its place in the hop of the host's own atom."], "substitution_energy_eV": {"r²SCAN": 2.6, "PBEsol": 2.59, "RPBE": 2.6}, "barrier_of_the_host's_own_atom_eV": {"r²SCAN": 1.18, "PBEsol": 1.02, "RPBE": 1.04}, "vacancy's_formation_energy_with_no_guest_eV": {"r²SCAN": 1.67, "PBEsol": 1.92, "RPBE": 1.61}, "in_r²SCAN": {"with_no_vacancy": {"distance_from_the_site_Å": 0.1, "neighbours": {"B": {"count": 2, "shortest_Å": 2.53, "mean_Å": 2.6}, "N": {"count": 1, "shortest_Å": 2.29, "mean_Å": 2.29}, "W": {"count": 10, "shortest_Å": 2.71, "mean_Å": 2.9}}, "charge_e": 0.5, "volume_Å³": 14.9, "moment_μB": 0.0}, "at_the_start": {"neighbours": {"B": {"count": 2, "shortest_Å": 2.34, "mean_Å": 2.49}, "W": {"count": 9, "shortest_Å": 2.7, "mean_Å": 3.01}}, "charge_e": 0.38, "volume_Å³": 18.4, "moment_μB": 0.0, "atoms_near": "B -0.51 1.77 1.45; B -1.04 -1.91 -1.50; W -2.52 -0.98 0.03; N 2.13 0.16 1.79; W 2.48 -1.23 0.43; W 1.99 1.21 -1.57; N 0.70 0.31 -2.87; W -2.40 1.74 0.23; W 0.34 2.97 -0.09; W 1.45 -1.60 -2.19; W 0.47 -3.09 -0.32; W -1.66 0.45 2.68; W 1.18 1.64 2.78; N 0.06 -3.11 1.67"}}}, {"hop": 3, "cell": 3, "between_sites_of": "W", "barrier_eV": {"r²SCAN": 0.08, "PBEsol": 0.01, "RPBE": 0.04}, "end_over_start_eV": {"r²SCAN": -0.31, "PBEsol": -0.46, "RPBE": -0.38}, "substitution_energy_eV": {"r²SCAN": 1.45, "PBEsol": 1.51, "RPBE": 1.47}, "binding_to_the_vacancy_eV": {"r²SCAN": 1.01, "PBEsol": 1.02, "RPBE": 1.0}, "activation_over_the_host's_own_atom_eV": {"r²SCAN": -1.7, "PBEsol": -1.75, "RPBE": -1.61}, "barrier_of_the_host's_own_atom_eV": {"r²SCAN": 0.77, "PBEsol": 0.74, "RPBE": 0.65}, "vacancy's_formation_energy_with_no_guest_eV": {"r²SCAN": 1.85, "PBEsol": 2.05, "RPBE": 1.83}, "log10_of_the_hop's_rate_per_s": {"100 °C": {"r²SCAN": 11.9, "PBEsol": 12.8, "RPBE": 12.4, "spread": 0.9}, "400 °C": {"r²SCAN": 12.6, "PBEsol": 13.1, "RPBE": 12.9, "spread": 0.5}}, "in_r²SCAN": {"with_no_vacancy": {"distance_from_the_site_Å": 0.6, "neighbours": {"W": {"count": 8, "shortest_Å": 2.64, "mean_Å": 2.77}}, "charge_e": 0.17, "volume_Å³": 16.6, "moment_μB": 0.0}, "at_the_start": {"neighbours": {"N": {"count": 1, "shortest_Å": 2.5, "mean_Å": 2.5}, "W": {"count": 9, "shortest_Å": 2.65, "mean_Å": 2.94}}, "charge_e": 0.18, "volume_Å³": 18.8, "moment_μB": 0.0, "atoms_near": "N -0.54 2.00 -1.40; W -0.02 -2.62 -0.38; W 0.01 -1.60 2.24; W -0.26 1.09 2.56; W 0.87 2.63 0.56; W -1.82 2.24 0.15; W 2.36 -1.70 0.35; N 1.85 0.84 -2.14; W 2.96 0.94 -0.34; W -1.98 0.79 -2.43; B 1.58 -2.09 -1.89; W -2.42 -1.81 -1.34; W 0.91 -0.53 -3.38; N 3.23 -0.13 1.50"}, "at_the_top": {"neighbours": {"N": {"count": 1, "shortest_Å": 2.53, "mean_Å": 2.53}, "W": {"count": 8, "shortest_Å": 2.61, "mean_Å": 2.9}}, "charge_e": 0.18, "volume_Å³": 19.1, "moment_μB": 0.0, "atoms_near": "N -0.03 2.12 -1.38; W 0.45 -2.54 -0.41; W 0.47 -1.52 2.22; W -1.41 2.37 0.11; W 0.19 1.18 2.51; W 1.26 2.68 0.47; W -2.00 -1.76 -1.39; W -1.49 0.91 -2.49; W 2.79 -1.60 0.32; N 2.31 0.92 -2.15; B 2.04 -2.00 -1.92; W -3.52 0.60 -0.46"}, "moving_most_across_the_top": "the guest", "at_the_end": {"neighbours": {"W": {"count": 10, "shortest_Å": 2.68, "mean_Å": 2.92}}, "charge_e": 0.05, "volume_Å³": 18.9, "moment_μB": 0.0}, "jump_Å": 1.44, "neighbours_left_behind": 4, "other_atoms_that_moved_over_1_Å": [], "band": [[0.0, 0.0], [0.2, 0.02], [0.5, 0.05], [0.7, 0.03], [1.1, -0.12], [1.3, -0.22], [1.4, -0.26], [1.4, -0.27]], "moved_with_spin": false, "rise_in_the_cell's_pressure_from_start_to_top_GPa": -0.14, "estimated_change_at_a_relaxed_volume_eV": {"barrier": 0.0}}}, {"hop": 4, "cell": 3, "between_sites_of": "W", "no_barrier": "From both sites the guest relaxed to within 1 Å of one place, so it makes no hop between them.", "no_binding": "The guest's places with and without the vacancy are 2.4 Å apart, so the difference between two sites would count as binding.", "doubts": ["At the start, the guest lies over 1 Å from its place in the hop of the host's own atom."], "substitution_energy_eV": {"r²SCAN": 3.41, "PBEsol": 3.17, "RPBE": 3.33}, "barrier_of_the_host's_own_atom_eV": {"r²SCAN": 0.58, "PBEsol": 0.49, "RPBE": 0.55}, "vacancy's_formation_energy_with_no_guest_eV": {"r²SCAN": 2.36, "PBEsol": 2.52, "RPBE": 2.25}, "in_r²SCAN": {"with_no_vacancy": {"distance_from_the_site_Å": 0.1, "neighbours": {"B": {"count": 4, "shortest_Å": 2.25, "mean_Å": 2.33}, "W": {"count": 9, "shortest_Å": 2.66, "mean_Å": 2.98}}, "charge_e": 0.48, "volume_Å³": 14.9, "moment_μB": 0.0}, "at_the_start": {"neighbours": {"B": {"count": 2, "shortest_Å": 2.37, "mean_Å": 2.4}, "W": {"count": 9, "shortest_Å": 2.73, "mean_Å": 2.92}}, "charge_e": 0.17, "volume_Å³": 17.6, "moment_μB": 0.0, "atoms_near": "B -1.40 -1.69 0.90; B 1.24 1.72 1.18; W 0.93 -2.48 -0.66; W -0.39 2.75 0.09; W 2.77 -0.14 0.55; W -0.25 -0.90 -2.69; W -2.75 0.31 0.71; W -1.98 1.06 -1.82; W -0.55 1.47 2.50; W 2.18 0.01 -2.07; W -2.61 -1.71 -1.23; N -0.94 -2.61 -1.96; N 3.12 1.49 -0.87"}}}], "run_times": ["r²SCAN relaxations and elastic bands in our DFT code, for a hop into a vacancy, 4 runs (109 atoms): 33 to 39 s each on one H200.", "searches for lower electronic states, and single points in r²SCAN, PBEsol and RPBE, in our DFT code, 7 runs (109 to 110 atoms): 34 to 102 s each on one H200.", "a search for paths on the learned potential PET-MAD-S 1.6, 4 runs (109 atoms): 39 to 618 s each on 4 vCPUs (AMD EPYC, Intel Xeon).", "r²SCAN relaxations and elastic bands in our DFT code, for a hop into a vacancy, 4 runs (109 atoms): 18 to 31 s each on one H100.", "searches for lower electronic states, and single points in r²SCAN, PBEsol and RPBE, in our DFT code, 8 runs (109 to 110 atoms): 30 to 84 s each on one H100.", "r²SCAN relaxations in our DFT code, of a guest on the host's site, 4 runs (110 atoms): 132 to 212 s each on 8 vCPUs (AMD EPYC 9755).", "r²SCAN relaxation of an element's crystal in our DFT code, 2 runs (1 to 2 atoms): 9 to 33 s each on 8 vCPUs (AMD EPYC).", "PBEsol relaxation of an element's crystal in our DFT code, 2 runs (1 to 2 atoms): 7 to 26 s each on 8 vCPUs (AMD EPYC).", "RPBE relaxation of an element's crystal in our DFT code, 2 runs (1 to 2 atoms): 8 to 28 s each on 8 vCPUs (AMD EPYC)."]}